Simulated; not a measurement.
{"property": "XPS core-level shifts at a defect", "host": "monoclinic ZrO₂", "formula": "ZrO2", "space_group": "P2_1/c", "defect": "C on a site of O next to Ge on a site of Zr", "symbol": "C_O–Ge_Zr(+2)", "charge": 2, "series": ["Core-level shifts of C in monoclinic ZrO₂", "Core-level shifts of Ge in monoclinic ZrO₂", "Core-level shifts of the host's atoms around a guest on a site of O next to Ge on a site of Zr in monoclinic ZrO₂"], "method": "Every value is calculated by DFT, and not measured, in the plane-wave PAW program VASP 6.6.1. The cell has 144 sites, on a lattice from r²SCAN in our DFT code, with one mean-value k-point, a cutoff of 410 eV, a finer grid for the density than usual and the PAW files C, Ge_d_GW, O and Zr_sv. The start is the lowest state of this charge in an earlier search of many sites, shapes and spins, in r²SCAN and HSE06. Its relaxation is in the meta-GGA r²SCAN, as a closed shell. That state's bonds, charges and core levels are used to choose at most three atoms, within 5.5 Å of the defect. On that structure, r²SCAN, the screened hybrid HSE06 and the GGA PBEsol give each one's binding energy as the difference of two total energies (ΔSCF), without and with a whole core hole. Its electron leaves the cell, the valence electrons relax, and the atoms and the other core electrons are held. The hole has no spin, and there is no spin–orbit coupling. Such an energy holds a constant of the PAW file, so only its shift is given, from a reference in the same supercell. Our own code aligns each cell with the perfect one by its far atoms' core levels, and takes out the potential of a charged defect's images, as Kumagai and Oba's point charges (Phys. Rev. B 89, 195205) in the crystal's calculated static permittivity. Bader charges are from critic2, with the smooth valence density summed in the whole density's basins, so they can differ from all-electron ones. The warm-ups start from neutral atoms' density, which in a charged cell draws a harmless warning from VASP's mixer (BRMIX).", "definitions": "A positive shift is to a higher binding energy. It's that between two peaks of one sample, with one Fermi level, in the limit of few defects. A defect that moves the Fermi level also moves all the peaks together, which isn't counted. A charged defect's own potential is counted, with no screening by free carriers or by a nearby defect of the other sign. The initial-state part is from the Kohn–Sham core level in the ground state, and the screening part is the rest, which is negative where the electrons screen the hole better than at the reference. The final state is the one that an SCF with a closed shell reached, and there are no satellites, widths or intensities. Few atoms lie beside a dilute defect, so a shift doesn't show that its peak could be seen. A small v is a vacancy.", "lab_check": "This method missed its lab check, whose mark was a mean miss of 25%. On 36 shifts of a host's atom with one or two known bonds changed, r²SCAN's mean miss was 0.63 eV, or 56% of the measured shifts' mean size (59% in HSE06 and 52% in PBEsol). Of the 34 that were measured at 0.3 eV or more, it gave 33 the right sign and 1 almost no shift, but it gave the smaller shift of Si–H in silicon the wrong sign. All are lines of O, C, Si, Ge or As, so no metal's line was checked, and none was measured at a lone defect in a bulk crystal. They are of the same bond at a surface, at an interface or in a film, where its strain, screening and charge differ. Our shift was too large in 13 of the 14 where our defect was charged (mostly O–H), and too small in 15 of the 22 where it was neutral. On 6 shifts between two forms of a guest, mostly in heavily doped or implanted samples, r²SCAN's mean miss was 2.55 eV (89%), with every sign right. Most of that miss is from two shifts in SiO₂ between forms of opposite charge, which it made about 2.5 times too large.", "known_error": "In our tests in r²SCAN, a cell about twice as large moved 35 shifts at 16 charged defects by a mean 0.02 eV (1.5% of their mean size) and at most 0.08, and 12 shifts at 6 neutral ones by a mean 0.04 eV (6%) and at most 0.15, at a deep defect in silicon. A cutoff of 600 eV with harder PAW files for the light elements moved 20 shifts by a mean 0.01 eV (0.7%). Like atoms' core levels in the perfect cells differ by up to 0.04 eV, and mostly by under 0.01, so a shift of under 0.1 eV means little. Searching 61 defects again, with three times the random moves, found a lower state at 7 of their 183 stable charges (4%).", "lines": [{"line": "C 1s", "atom": "C1", "which": "the defect's own C", "neighbours_in_r²SCAN": "2 O at 1.28 to 1.29 Å and 1 Ge at 1.94 Å", "Bader_charge_in_r²SCAN_e": 1.31, "against": "the line of C_i(+4) in the same crystal", "note": "With the hole in the reference the lowest empty level lies only 0.04 eV in r²SCAN and 0.03 eV in PBEsol above the highest filled one, at this k-point, and the far atoms feel only part of the charge that they do of a hole in the perfect crystal (74% in PBEsol). So some charge may have fallen towards that hole, or another final state may lie close by, and this shift is less sure.", "shift_eV": {"r²SCAN": -3.36, "HSE06": -3.46, "PBEsol": -3.12}, "agreement_between_methods": "The three methods agree on the sign. They span 0.34 eV, or 10% of their mean size.", "parts_in_r²SCAN_eV": {"initial_state": -2.71, "screening": -0.65}, "alignment_and_images_included_in_r²SCAN_eV": -0.47, "reference_sites_in_r²SCAN": [{"neighbours": "3 O at 1.28 to 1.30 Å and 3 Zr at 2.48 to 2.87 Å", "Bader_charge_e": 2.3}]}, {"line": "Ge 2p", "atom": "Ge2", "which": "the defect's own Ge", "neighbours_in_r²SCAN": "3 O at 1.90 to 2.27 Å and 1 C at 1.94 Å", "Bader_charge_in_r²SCAN_e": 1.15, "against": "the line of Ge_Zr(0) in the same crystal", "shift_eV": {"r²SCAN": -0.85, "HSE06": -0.86, "PBEsol": -0.74}, "agreement_between_methods": "The three methods agree on the sign. They span 0.12 eV, or 15% of their mean size.", "parts_in_r²SCAN_eV": {"initial_state": -0.44, "screening": -0.41}, "alignment_and_images_included_in_r²SCAN_eV": 0.34, "reference_sites_in_r²SCAN": [{"neighbours": "6 O at 1.86 to 2.18 Å", "Bader_charge_e": 2.47}]}, {"line": "O 1s", "atom": "O3", "which": "the O whose bonds the defect changes most, or one of several such, which is on or near a site of its own, 1.3 Å from the nearest part of the defect", "neighbours_in_r²SCAN": "1 C at 1.28 Å and 2 Zr at 2.21 to 2.46 Å", "Bader_charge_in_r²SCAN_e": -1.29, "against": "the line of O on the same kind of site in the perfect crystal", "shift_eV": {"r²SCAN": 3.05, "HSE06": 3.13, "PBEsol": 2.9}, "shift_from_the_mean_line_of_all_its_sites_eV": {"r²SCAN": 2.83, "HSE06": 2.88, "PBEsol": 2.68}, "agreement_between_methods": "The three methods agree on the sign. They span 0.23 eV, or 8% of their mean size.", "parts_in_r²SCAN_eV": {"initial_state": 2.57, "screening": 0.48}, "alignment_and_images_included_in_r²SCAN_eV": 0.24, "reference_sites_in_r²SCAN": [{"share": 0.5, "neighbours": "4 Zr at 2.15 to 2.27 Å", "Bader_charge_e": -1.36, "shift_from_the_mean_eV": 0.22}, {"is_this_atom's": true, "share": 0.5, "neighbours": "3 Zr at 2.05 to 2.16 Å", "Bader_charge_e": -1.3, "shift_from_the_mean_eV": -0.22}]}], "structure_in_r²SCAN": {"shape": "One C lies between the sites, with 2 O at 1.28 to 1.29 Å and 1 Ge at 1.94 Å. One Ge lies between the sites, with 3 O at 1.90 to 2.27 Å and 1 C at 1.94 Å. A 7-fold site of Zr is empty, 1.03 Å from the C and 1.03 Å from the Ge. A 3-fold site of O is empty, 2.60 Å from the C and 1.30 Å from the Ge. The two empty sites are 2.05 Å apart. Those two atoms are 1.94 Å apart. The empty site of O is of kind 2 of 2, which has 3 Zr at 2.05 to 2.16 Å in the perfect crystal.", "largest_force_eV_per_Å": 0.03, "triplet_above_the_closed_shell_at_this_structure_and_k_point_eV": 2.78, "nearest_and_most_shifted_atoms": {"columns": "atom, x, y and z (Å from the defect's middle), Bader charge (e), and initial-state shift (eV; C 1s, Ge 2p, O 1s and Zr 3d) from its own site in the perfect crystal, or for one of the defect's own atoms from its reference", "rows": ["C1 0.077 1.315 0.056 +1.31 -2.71", "Ge2 0.195 -0.596 -0.284 +1.15 -0.44", "O3 -0.991 1.772 -0.478 -1.29 +2.57", "O4 0.767 1.963 0.939 -1.32 +2.16", "O5 -0.435 -0.439 -2.070 -1.30 +0.65", "O6 1.866 -0.816 -1.164 -1.32 +0.64", "Zr7 -2.527 -2.269 0.143 +2.59 +0.49", "Zr8 0.084 -1.822 2.469 +2.61 +0.30", "O9 1.598 -0.715 1.496 -1.34 +0.25", "O10 1.674 2.084 -1.554 -1.29 -0.04", "O11 -1.646 -2.838 1.971 -1.32 +0.47", "O12 -1.138 -0.271 3.026 -1.31 +0.35", "O13 -1.229 -3.654 -0.595 -1.30 +0.41", "O14 -1.720 2.363 2.074 -1.30 +0.30", "O15 -3.070 -0.706 -1.193 -1.36 +0.44", "O16 -3.520 -0.655 1.387 -1.37 +0.33", "Zr17 -2.023 0.812 -2.499 +2.67 +0.47", "O18 -3.435 1.969 -1.406 -1.36 +0.50", "O19 -4.022 -3.326 1.155 -1.34 +0.52"]}, "references": {"C_i(+4)": "One C lies between the sites, with 3 O at 1.28 to 1.30 Å and 3 Zr at 2.48 to 2.87 Å.", "Ge_Zr(0)": "One Ge lies on a 7-fold site of Zr, with 6 O at 1.86 to 2.18 Å."}, "primitive_cell_Å": ["5.1534 0.0000 -0.0098", "0.0000 5.2249 0.0000", "-0.8617 0.0000 5.2606"], "supercell_matrix": [[-1, -2, -1], [1, -2, 1], [-2, 1, 1]], "nearest_image_Å": 12.5}, "run_times": ["r²SCAN relaxation in VASP, with core levels and a triplet's single point, 3 runs (144 to 145 atoms): 1,028 to 1,751 s each on 16 vCPUs (AMD EPYC).", "r²SCAN relaxation of the perfect cell in VASP, with core levels (144 atoms): 244 s on 16 vCPUs (Intel Xeon).", "r²SCAN single point in VASP, and its Bader charges in critic2, 4 runs (144 to 145 atoms): 285 to 491 s each on 16 vCPUs (AMD EPYC, Intel Xeon).", "r²SCAN single points without a core hole and with each, in VASP, from a semilocal warm-up, 4 runs (144 to 145 atoms): 432 to 1,642 s each on 16 vCPUs (AMD EPYC, Intel Xeon).", "HSE06 single point without a core hole, in VASP, from a semilocal warm-up, 4 runs (144 to 145 atoms): 681 to 1,699 s each on 16 vCPUs (AMD EPYC, Intel Xeon).", "HSE06 single point with a core hole, in VASP, from a semilocal warm-up, 7 runs (144 to 145 atoms): 842 to 1,688 s each on 16 vCPUs (AMD EPYC, Intel Xeon).", "PBEsol single points without a core hole and with each, in VASP, from a semilocal warm-up, 4 runs (144 to 145 atoms): 310 to 588 s each on 16 vCPUs (AMD EPYC, Intel Xeon).", "PBEsol single point without a core hole, in VASP, from a semilocal warm-up (144 atoms): 203 s on 16 vCPUs (AMD EPYC)."]}